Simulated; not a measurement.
{"reaction": "[Al(H₂O)₆]³⁺ + C₂F₃O₂⁻ ⇌ [Al(C₂F₃O₂)(H₂O)₅]²⁺ + H₂O", "what": "Binding of C₂F₃O₂⁻, to give Al(III) with 1 × trifluoroacetate, at a net charge of +2", "ligand": {"name": "trifluoroacetate", "as_a_neutral_molecule": "C₂HF₃O₂", "SMILES_without_its_movable_protons,_and_with_its_donors_numbered": "[O-:1]C(C(F)(F)F)=[O:2]"}, "about": "An equilibrium in water at 25 °C and infinite dilution, of the sort that decides what wet etches, cleans and polishes dissolve and keep in solution. A complex here has one central atom, and is given in its lowest form found, with whatever number of bound waters that has. Ions and ligands are crossed to fill series, so many of these species would really precipitate, polymerise or react further, or form too slowly to be seen, and none of that is considered.", "series": ["Binding of C₂F₃O₂⁻, to give M(III) with 1 × trifluoroacetate, at a net charge of +2", "Binding of L, with a charge of −1, to give Al(III) with 1 × L, at a net charge of +2", "Binding of C₂F₃O₂⁻, to give Al(III) with n × trifluoroacetate, at a net charge of +3 − n"], "method": {"solvent": "There are two models of the water, both inside a continuum. The fuller one gives each solute 12 explicit outer waters, beyond any that are bound to its centre. The other has no outer waters. The continuum has no hydrogen bonds, and hydrates small or highly charged ions too weakly, so without outer waters a reaction that neutralises charge is often too favourable by many powers of ten.", "structures": "The learned potential OrbMol-v2, with a cheap continuum and corrections from DFT, searched the number of bound waters, the donors, the protons' places, the shape and the conformation. The lowest forms were then relaxed in B3LYP-D4 by PySCF, in C-PCM water with SMD's radii, with def2-SVP on H to F, def2-TZVP on heavier atoms (less the main groups' f functions), and diffuse functions on N, chalcogens and halogens. They were ranked by their free energy in ωB97M-V, the main method, less 8 kJ/mol for each bound water, which is our estimate of its gain from outer waters. The lowest was given outer waters, as were any close second and any likely form with one or two more bound waters, which may last only among outer ones. The lowest of those was then taken, by that method and the potential's vibrations, or by DFT's own where those were in doubt. It's used in every method. The model with no outer waters uses the form from which that cluster was begun, which needn't be its own lowest. Except under its clusters, a species is described below as it is with no outer waters.", "outer_waters": "The learned potential searched about 250 arrangements of the outer waters on that form, and B3LYP-D4 relaxed the whole of the likeliest cluster in which the solute keeps its protons and ligands. Its vibrations are from one-sided differences of DFT's forces, less the potential's estimate of their anharmonic error. A solute X has the chemical potential of X(H₂O)₁₂, less that of (H₂O)₁₂ at a twelfth of the liquid's concentration. One minimum so stands for the liquid's many arrangements. Bound waters may come off as it relaxes, which leaves more than 12 outer ones, and those further ones are subtracted at water's own chemical potential. The solute's conformation isn't searched again among the waters, so it may keep an inner hydrogen bond that they would really open. A free ligand, or an ion with only water's ligands, usually has the mean of two or three independent searches. Any CCSD(T) value with outer waters is ωB97M-V's, plus what CCSD(T) changes in the reaction without them, in which each proton is for this counted as H₃O⁺ less H₂O. There is none if a species has another form among the waters.", "free_energies": "All methods share the terms for nuclear motion: a rigid rotor with B3LYP-D4's unscaled harmonic vibrations, from differences of its forces, with Grimme's free-rotor entropy for modes under about 100 cm⁻¹. Small imaginary wavenumbers, which waters' nearly free turns often give, count as real. The terms include the spin's multiplicity and the symmetry number, which for a complex and its clusters is that of its donors on the nearest ideal polyhedron, halved if it's chiral and its ligand isn't. A linear complex has the whole molecule's, if that is larger. Other forms, conformers and orbital degeneracy aren't counted. Solutes are at 1 mol/L, and water is the pure liquid.", "energies": "Final energies are single points by PySCF, in the def2-TZVPD basis with density fitting, in SMD's continuum of water at 25 °C, with SMD18's radii for Br and I and at least 2 Å for each metal. Elements past Kr have def2's scalar-relativistic core potentials, and there is no other relativity, no spin–orbit coupling and no counterpoise correction. The second continuum is C-PCM, with 1.2 times the van der Waals radii (1.32 Å for H, and at least 2.4 Å for metals) and no surface tensions. The values in a vacuum are on the same structures. There most ions with two or more negative charges don't bind their last electrons, which only the basis holds in. CCSD(T) is a composite estimate of its basis limit in a vacuum, with ωB97M-V's solvation energy added: Hartree–Fock in quadruple zeta, MP2's correlation extrapolated from triple and quadruple zeta (both by PySCF), and Psi4's DLPNO-CCSD(T) less its local MP2 in triple zeta, with its normal cut-offs, but for a tight one on pairs and looser ones on triples. The bases are jun-cc-pV(n+d)Z for H, B to F and Al to Cl, cc-pwCVnZ for the d block, and aug-cc-pwCVnZ less its highest diffuse shell for the heavier p block, with core potentials from Cu on. The d block's outer cores and the heavier p block's d shells are correlated, and other cores are frozen. On 14 small reactions of ours, the local approximation was 0.014 eV (0.6% of their mean size) from canonical CCSD(T) on average, and at most 0.04 eV (3%), and bound every complex a little too weakly.", "water": "With outer waters, a water molecule's chemical potential is the step from (H₂O)₁₂ to (H₂O)₁₃, by the means of about 16 searches of each. Without them, it's that of one molecule in the continuum, at 55.34 mol/L.", "properties": "Charges, spins and Wiberg's bond orders are of ωB97M-V's orbitals in SMD, in intrinsic atomic orbitals that are built on the free atoms' Hartree–Fock orbitals. The frontier levels are that calculation's too, where the lowest empty one is often a diffuse state, and the dipole is about the centre of mass.", "tests": "Of 464 species that were searched again with twice the starts, 13 came out over 14 kJ/mol lower with outer waters, which is 2.5 powers of ten in a constant, and 13 as much higher. The largest fall was 25 kJ/mol. Of 925 searches of outer waters on ions that had several, 1 ended over 25 kJ/mol above their middle one, or the lower of two. Such a stray is left out, but wouldn't be noticed in a complex with a ligand, which nearly always has only one. In 189 reactions with no outer waters, ωB97M-V/def2-QZVPPD was 2.9 kJ/mol from the main method on average (4.2% of their free energies' mean size). In 189 reactions with no outer waters, ωB97M-V by Psi4 was 0.9 kJ/mol from the main method on average (1.3% of their free energies' mean size).", "runs": "The runs below include those on rival forms, whose warnings needn't apply to the forms that are used."}, "results": [{"model": "with 12 outer waters", "equation": "[Al(H₂O)₆]³⁺ + C₂F₃O₂⁻ ⇌ [Al(C₂F₃O₂)(H₂O)₅]²⁺ + H₂O", "known_error": "Against 553 binding constants that were measured, or follow from measured constants, ωB97M-V's values with 12 outer waters were 2.5 powers of ten off on average (50% of their mean size), with a mean error of +1.8. The other methods' average misses were: PBE0-D3(BJ) 3.3, r²SCAN-D4 2.9, CCSD(T) 2.5 (on 131). Between like-charged cases that differ only in the ion or the ligand, the 2741 changes were off by 67% of their measured mean size, and 92% of the 1754 of a power of ten or more had the right sign. Within one oxidation state, the 2708 changes were off by 67% of their measured mean size, and 92% of the 1736 of a power of ten or more had the right sign. The check of ωB97M-V, whose marks were 2 powers of ten, 50% and 85%, was missed. For the 270 with a ligand that we class, like this one, as binding by one donor, the mean error was +0.3, with a standard deviation of 1.9. For the 51 with this case's charges, the mean error was +0.3, with a standard deviation of 2.1. For the 10 with this ion, the mean error was +3.8, with a standard deviation of 4.7. Too few have this ligand to give an error for those.", "scatter": "Independent searches of one solute's outer waters scatter by about 6 kJ/mol, which here is a standard deviation of about 1.3 in the value.", "log₁₀ K of binding": {"ωB97M-V": 2.1, "PBE0-D3(BJ)": 3.4, "r²SCAN-D4": 2.4, "CCSD(T)": 2.3}, "agreement": "The 4 methods agree in sign, and span 1.3, or 62% of ωB97M-V's value. They share the structures and the model of the water, whose errors aren't in that spread."}, {"model": "with no outer waters", "equation": "[Al(H₂O)₆]³⁺ + C₂F₃O₂⁻ ⇌ [Al(C₂F₃O₂)(H₂O)₅]²⁺ + H₂O", "known_error": "Against 553 binding constants that were measured, or follow from measured constants, ωB97M-V's values with no outer waters were 9.3 powers of ten off on average (185% of their mean size), with a mean error of +9.3. The other methods' average misses were: PBE0-D3(BJ) 10.0, r²SCAN-D4 10.1, LC-ωPBE-D3(BJ) 10.4, CCSD(T) 9.1 (on 188). Between like-charged cases that differ only in the ion or the ligand, the 2741 changes were off by 121% of their measured mean size, and 93% of the 1754 of a power of ten or more had the right sign. Within one oxidation state, the 2708 changes were off by 120% of their measured mean size, and 93% of the 1736 of a power of ten or more had the right sign. The check of ωB97M-V, whose marks were 2 powers of ten, 50% and 85%, was missed. For the 270 with a ligand that we class, like this one, as binding by one donor, the mean error was +6.9, with a standard deviation of 5.1. For the 51 with this case's charges, the mean error was +10.5, with a standard deviation of 5.4. For the 10 with this ion, the mean error was +20.4, with a standard deviation of 11.9. Too few have this ligand to give an error for those.", "log₁₀ K of binding": {"ωB97M-V": 6.6, "PBE0-D3(BJ)": 6.8, "r²SCAN-D4": 6.8, "LC-ωPBE-D3(BJ)": 6.5, "CCSD(T)": 6.8}, "agreement": "The 5 methods agree in sign, and span 0.3, or 5% of ωB97M-V's value. They share the structures and the model of the water, whose errors aren't in that spread.", "in_another_continuum": {"ωB97M-V in C-PCM": 12.1}}], "free_energy's_parts_kJ_per_mol": {"ωB97M-V energy in a vacuum": -1203.1, "ωB97M-V SMD solvation": 1147.4, "B3LYP-D4 nuclear motion, with spin and symmetry": 18.2, "total with no outer waters": -37.5, "ωB97M-V change to the model with outer waters": 25.5, "total with 12 outer waters": -12.0}, "species": [{"species": "[Al(H₂O)₆]³⁺", "spin": "singlet", "coordination_number": 6, "shape": "octahedral", "bonds_to_the_centre": [{"donor": "H₂O", "B3LYP-D4_lengths_Å": [1.901, 1.901, 1.902, 1.902, 1.902, 1.903], "ωB97M-V_bond_orders": [0.38, 0.38, 0.38, 0.38, 0.37, 0.38]}], "ωB97M-V_charges_e": {"Al": 1.6, "H₂O, on average": 0.23}, "most_positive_proton": {"on": "O", "ωB97M-V_charge_e": 0.462, "B3LYP-D4_bond_length_Å": 0.973}, "ωB97M-V_levels_eV": {"highest filled": -13.354, "lowest empty": 0.156}, "ωB97M-V_dipole_D": 2.11, "ωB97M-V_SMD_solvation_energy_kJ_per_mol": -1971.8, "CCSD_T1_diagnostic": 0.008, "B3LYP-D4_zero_point_energy_kJ_per_mol": 400.5, "B3LYP-D4_symmetric_stretch_of_the_bonds_to_the_centre_cm⁻¹": 475, "symmetry_number": 24, "searched": {"relaxations by the learned potential": 264, "constitutions ranked by DFT": 7, "forms that DFT began to relax": 2}, "its_clusters_with_outer_waters": [{"hydrogen_bonds_given_to_the_outer_waters": 12, "hydrogen_bonds_taken_from_them": 1, "ωB97M-V_charge_on_them_e": 1.05, "B3LYP-D4_bonds_to_the_centre_Å": {"H₂O": [1.897, 1.899, 1.904, 1.906, 1.91, 1.936]}, "ωB97M-V_chemical_potential_less_that_with_no_outer_waters_kJ_per_mol": -100.9}, {"hydrogen_bonds_given_to_the_outer_waters": 12, "hydrogen_bonds_taken_from_them": 1, "ωB97M-V_charge_on_them_e": 1.06, "B3LYP-D4_bonds_to_the_centre_Å": {"H₂O": [1.897, 1.903, 1.908, 1.912, 1.913, 1.917]}, "ωB97M-V_chemical_potential_less_that_with_no_outer_waters_kJ_per_mol": -102.1}, {"hydrogen_bonds_given_to_the_outer_waters": 12, "hydrogen_bonds_taken_from_them": 1, "ωB97M-V_charge_on_them_e": 1.04, "B3LYP-D4_bonds_to_the_centre_Å": {"H₂O": [1.903, 1.906, 1.907, 1.907, 1.916, 1.925]}, "ωB97M-V_chemical_potential_less_that_with_no_outer_waters_kJ_per_mol": -100.4}]}, {"species": "C₂F₃O₂⁻", "spin": "singlet", "ωB97M-V_most_negative_donor's_charge_e": -0.73, "ωB97M-V_levels_eV": {"highest filled": -10.246, "lowest empty": 1.077}, "ωB97M-V_dipole_D": 6.32, "ωB97M-V_SMD_solvation_energy_kJ_per_mol": -242.4, "CCSD_T1_diagnostic": 0.0149, "B3LYP-D4_zero_point_energy_kJ_per_mol": 67.6, "symmetry_number": 1, "searched": {"relaxations by the learned potential": 132, "constitutions ranked by DFT": 1, "forms that DFT began to relax": 2}, "its_clusters_with_outer_waters": [{"hydrogen_bonds_given_to_the_outer_waters": 0, "hydrogen_bonds_taken_from_them": 4, "ωB97M-V_charge_on_them_e": -0.23, "ωB97M-V_chemical_potential_less_that_with_no_outer_waters_kJ_per_mol": 12.7}, {"hydrogen_bonds_given_to_the_outer_waters": 0, "hydrogen_bonds_taken_from_them": 4, "ωB97M-V_charge_on_them_e": -0.25, "ωB97M-V_chemical_potential_less_that_with_no_outer_waters_kJ_per_mol": 9.7}, {"hydrogen_bonds_given_to_the_outer_waters": 0, "hydrogen_bonds_taken_from_them": 4, "ωB97M-V_charge_on_them_e": -0.25, "ωB97M-V_chemical_potential_less_that_with_no_outer_waters_kJ_per_mol": 10.7}]}, {"species": "[Al(C₂F₃O₂)(H₂O)₅]²⁺", "spin": "singlet", "coordination_number": 6, "shape": "octahedral", "opposite_each_other": ["H₂O and H₂O", "H₂O and H₂O", "H₂O and carboxyl O of C₂F₃O₂"], "bonds_to_the_centre": [{"donor": "carboxyl O of C₂F₃O₂", "B3LYP-D4_lengths_Å": [1.867], "ωB97M-V_bond_orders": [0.42]}, {"donor": "H₂O", "B3LYP-D4_lengths_Å": [1.895, 1.903, 1.918, 1.92, 1.924], "ωB97M-V_bond_orders": [0.39, 0.37, 0.37, 0.36, 0.36]}], "ωB97M-V_charges_e": {"Al": 1.55, "C₂F₃O₂": -0.63, "H₂O, on average": 0.22}, "most_positive_proton": {"on": "O", "ωB97M-V_charge_e": 0.461, "B3LYP-D4_bond_length_Å": 0.972}, "ωB97M-V_levels_eV": {"highest filled": -11.464, "lowest empty": 0.279}, "ωB97M-V_dipole_D": 30.59, "ωB97M-V_SMD_solvation_energy_kJ_per_mol": -1036.0, "CCSD_T1_diagnostic": 0.0119, "B3LYP-D4_zero_point_energy_kJ_per_mol": 408.6, "symmetry_number": 4, "searched": {"relaxations by the learned potential": 176, "constitutions ranked by DFT": 8, "forms that DFT began to relax": 5}, "B3LYP-D4_harmonic_wavenumbers_cm⁻¹": "26 44 54 92 113 134 151 156 162 168 201 213 235 235 240 250 264 281 283 297 307 317 326 330 354 378 412 431 483 518 519 542 553 634 650 710 720 734 736 742 797 832 914 1110 1162 1210 1481 1560 1587 1588 1592 1603 1722 3256 3726 3728 3730 3734 3774 3799 3800 3803 3804", "B3LYP-D4_atoms_Å": "Al 0.000 0.000 0.000; O 0.817 0.486 -1.607; C 0.588 1.419 -2.443; C 1.484 1.317 -3.712; F 1.262 2.322 -4.563; F 2.786 1.335 -3.376; F 1.246 0.162 -4.361; O -0.224 2.336 -2.357; O 1.382 0.866 1.014; O 1.027 -1.601 -0.062; O -1.007 1.605 0.043; O -1.408 -0.907 -0.946; O -0.777 -0.607 1.645; H 2.037 0.344 1.510; H 1.187 1.666 1.531; H 1.146 -2.161 0.724; H 1.822 -1.680 -0.617; H -0.965 2.108 -0.817; H -1.910 1.638 0.400; H -2.321 -0.572 -0.933; H -1.449 -1.878 -0.973; H -0.588 -0.163 2.490; H -1.690 -0.940 1.682", "its_clusters_with_outer_waters": [{"hydrogen_bonds_given_to_the_outer_waters": 9, "hydrogen_bonds_taken_from_them": 1, "ωB97M-V_charge_on_them_e": 0.81, "B3LYP-D4_bonds_to_the_centre_Å": {"carboxyl O of C₂F₃O₂": [1.917], "H₂O": [1.878, 1.9, 1.902, 1.922, 1.924]}, "ωB97M-V_chemical_potential_less_that_with_no_outer_waters_kJ_per_mol": -73.6}], "the_first_cluster's_B3LYP-D4_atoms_Å": "Al 0.000 0.000 0.000; O 0.216 0.311 -1.879; C -0.080 1.270 -2.651; C 0.409 1.030 -4.112; F 0.131 2.064 -4.913; F 1.740 0.829 -4.142; F -0.177 -0.066 -4.632; O -0.684 2.312 -2.393; O 1.494 1.147 0.384; O 1.179 -1.439 -0.257; O -1.191 1.478 0.089; O -1.482 -1.139 -0.353; O -0.198 -0.364 1.879; H 2.248 0.686 0.859; H 1.302 1.960 0.920; H 1.645 -1.960 0.453; H 1.355 -1.849 -1.145; H -1.158 2.049 -0.716; H -1.402 2.041 0.888; H -2.378 -0.844 -0.032; H -1.406 -2.122 -0.166; H 0.407 0.095 2.532; H -0.238 -1.328 2.158; O 0.953 3.160 2.108; H -0.022 3.278 2.190; H 1.349 4.044 2.120; O -2.392 0.603 3.461; H -1.759 0.151 2.865; H -3.261 0.251 3.216; O -1.305 -3.712 0.215; H -2.173 -4.179 0.154; H -0.675 -4.191 -0.383; O 0.453 -4.912 -1.473; H 1.147 -5.418 -1.024; H 0.922 -4.169 -1.914; O -3.736 -4.974 0.029; H -4.052 -5.348 0.867; H -4.447 -4.376 -0.253; O 1.615 -2.632 -2.603; H 1.118 -2.230 -3.334; H 2.539 -2.648 -2.899; O -3.883 -0.328 0.499; H -4.210 -0.865 1.238; H -3.767 0.559 0.876; O 3.335 -0.064 1.904; H 2.856 0.249 2.700; H 3.122 -1.020 1.868; O -0.227 -2.925 2.528; H -0.689 -3.231 3.322; H -0.684 -3.338 1.745; O 1.378 0.931 3.606; H 1.284 1.851 3.260; H 1.120 0.959 4.539; O -1.761 2.919 2.231; H -2.479 3.564 2.139; H -2.107 2.179 2.796; O 2.360 -2.716 1.735; H 1.520 -2.955 2.195; H 2.820 -3.548 1.547"}], "run_times": ["a search by a learned potential (OrbMol-v2, with a cheap continuum), with single points by B3LYP-D4 in C-PCM water in PySCF, 3 runs (3 to 22 atoms): 18 to 154 s each on 8 vCPUs (AMD EPYC, Intel Xeon).", "relaxation of the likeliest forms by B3LYP-D4 in C-PCM water, in PySCF, 2 runs (19 to 23 atoms): 181 to 685 s each on 8 vCPUs (AMD EPYC).", "a search by a learned potential (OrbMol-v2, with a cheap continuum), with single points and forces by B3LYP-D4 in C-PCM water in PySCF, 2 runs (22 to 26 atoms): 209 to 513 s each on 8 vCPUs (AMD EPYC).", "relaxation of the likeliest forms by B3LYP-D4 in C-PCM water, in PySCF, 2 runs (3 to 7 atoms): 17 to 52 s each on 4 vCPUs (AMD EPYC).", "vibrations by B3LYP-D4 in C-PCM water, in PySCF, 2 runs (3 to 7 atoms): 5 to 68 s each on 4 vCPUs (AMD EPYC).", "def2-TZVPD single points in PySCF, in four functionals in SMD water, and in ωB97M-V also in C-PCM and a vacuum, 9 runs (3 to 23 atoms): 11 to 1,010 s each on 4 vCPUs (AMD EPYC).", "vibrations by B3LYP-D4 in C-PCM water, in PySCF, 2 runs (19 to 23 atoms): 289 to 716 s each on 16 vCPUs (AMD EPYC).", "a search of outer waters by a learned potential (OrbMol-v2, with a cheap continuum), 7 runs (43 to 59 atoms): 445 to 1,470 s each on 32 vCPUs (AMD EPYC, Intel Xeon).", "relaxation with outer waters by B3LYP-D4 in C-PCM water, in PySCF, 7 runs (43 to 59 atoms): 637 to 1,426 s each on 16 vCPUs (AMD EPYC).", "vibrations with outer waters by B3LYP-D4 in C-PCM water, in PySCF, 12 runs (43 to 59 atoms): 1,375 to 2,341 s each on 32 vCPUs (AMD EPYC, Intel Xeon).", "def2-TZVPD single points in PySCF, in three functionals in SMD water, 6 runs (43 to 55 atoms): 698 to 2,255 s each on 16 vCPUs (AMD EPYC).", "def2-TZVPD single points in PySCF, in three functionals in SMD water (59 atoms): 925 s on 32 vCPUs (AMD EPYC)."]}